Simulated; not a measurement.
{"formula": "MnFe2SnN", "space_group": "P4/mmm", "property": "plasma frequency and Fermi velocity", "method": {"name": "r²SCAN", "program": "The DFT code and BoltzTraP2 26.3.1", "known_error": "In our tests on 28 metals, its plasma frequencies missed the measured ones by 13% in the median and were mostly too high, most of all in the magnets Fe and FeSn, at 1.7 and 2.6 times the measured."}, "notes": ["BoltzTraP2 interpolated the bands from 292 irreducible k-points. The sums over the Fermi surface are at 300 K, without spin–orbit coupling. The plasma frequency is Drude's, unscreened. All electrons are taken to have one mean free path λ, which isn't calculated. Correlations that make electrons heavier are left out.", "These are the figures of the magnetic order that is given, and can change much with that order.", "The remaining notes are on the crystal's structure and ground state.", "r²SCAN can give a metal moments that are too large, or that the real one lacks, and can choose the wrong order.", "r²SCAN puts the magnetic metals Cr, Fe and Co too low in energy beside many of their compounds, so this crystal's energy above the hull may be too high."], "structure": {"cell": {"a": 3.923, "c": 4.122}, "sites": [["Mn", "1a", 0, 0, 0], ["Fe", "2e", 0, 0.5, 0.5], ["Sn", "1c", 0.5, 0.5, 0], ["N", "1b", 0, 0, 0.5]], "relaxed_in": "r²SCAN", "starting_structure": "a calculated one from the Alexandria database"}, "values": {"plasma_frequency_eV": 3.74, "rms_fermi_velocity_1e5_m_per_s": 4.05, "resistivity_times_mean_free_path_1e-16_ohm_m2": 15.6, "lowest_plasma_frequency_eV": 3.43, "highest_plasma_frequency_eV": 4.3, "resistivity_times_mean_free_path_along_best_axis_1e-16_ohm_m2": 11.4, "resistivity_times_mean_free_path_along_worst_axis_1e-16_ohm_m2": 19.1, "spin_polarisation_of_current_percent": 20}, "ground_state": {"method": "r²SCAN", "program": "dft", "energy_above_hull_meV_per_atom": 165, "magnetic_order": "ferrimagnetic"}, "notes_on_the_results": {"notes": ["The plasma frequency is 3.43 eV in the ab plane and 4.30 along c, with a root mean square of 3.74.", "The resistivity times λ is 19.1 × 10⁻¹⁶ Ω m² in the ab plane and 11.4 along c, with a harmonic mean of 15.6.", "The mean plasma frequency is 2.90 eV for the majority spin and 2.37 eV for the minority spin, which add in squares. In these sums the two spins have 0.14 and 0.28 states per eV and atom, with root-mean-square velocities of 5.42 and 3.13 × 10⁵ m/s. With one relaxation time, the current's spin polarisation is 20%, in favour of the majority spin."]}, "run_times": {"this_property": ["r²SCAN single point with band energies (5 atoms, 1,296 k-points, bands at 120 k-points, spin-polarised): 25 s on 4 vCPUs (AMD EPYC).", "r²SCAN single point with band energies, 2 runs (5 atoms, 1,296 k-points, spin-polarised): 11 s (bands at 292 k-points) and 14 s (bands at 320 k-points) on 16 vCPUs (AMD EPYC).", "BoltzTraP2, band interpolation and Boltzmann transport, 2 runs (5 atoms, 8 bands): 10 s (120 irreducible k-points) and 12 s (292 irreducible k-points) on 4 vCPUs (AMD EPYC).", "Together these used 9.8 vCPU-minutes."]}}